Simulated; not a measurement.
{"formula": "KGaH4", "space_group": "P4_2/nmc", "property": "band gap", "method": {"name": "HSE06, without phonons or spin–orbit coupling, but for the values that name the coupling", "program": "dft", "known_error": "In our tests on crystals other than halides to which it gave 4 to 6 eV, HSE06 missed 14 measured band gaps by 0.4 eV on average, nearly always too narrow, and 28 edges of absorption by as much, either way."}, "notes": ["HSE06's band edges were sought on its k-mesh, at points where the ground state's bands lie at or near their edges, and where its own levels pointed to a narrower gap. So a place that symmetry doesn't fix is usually taken from those bands, and is only rough.", "Coordinates of k are in the reciprocal axes of the conventional cell."], "values": {"band_gap_eV": 5.65, "gap_type": "indirect", "valence_top_at": "Γ", "conduction_bottom_at": "near k = (0, 0, 0.35)", "least_direct_gap_eV": 5.7, "least_direct_gap_at": "near k = (0, 0, 0.33)", "band_gap_with_spin_orbit_eV": 5.63}, "structure": {"origin_choice": 2, "cell": {"a": 5.157, "c": 7.016}, "sites": [["K", "2a", 0.75, 0.25, 0.75], ["Ga", "2b", 0.75, 0.25, 0.25], ["H", "8g", 0.25, 0.0003, 0.6195]], "relaxed_in": "r²SCAN", "starting_structure": "a calculated one from the Alexandria database"}, "ground_state": {"method": "r²SCAN", "program": "dft", "energy_above_hull_meV_per_atom": 12, "band_gap_eV": 4.97, "magnetic_order": "none"}, "notes_on_the_results": {"notes": ["The gap with spin–orbit coupling is HSE06's, less the 0.02 eV that the coupling takes from the gap in r²SCAN on this structure.", "The remaining notes are on the crystal's structure and ground state.", "The crystal lies 12 meV per atom above another structure of this formula, a measured one (COD 1534795) in space group Pnma."]}, "run_times": {"this_property": ["HSE06 single point with band energies (12 atoms, 32 k-points, bands at 3 k-points): 9 s on 16 vCPUs (Intel Xeon).", "r²SCAN+SOC single point with band energies (12 atoms, 64 k-points, with a search for the band edges over many further k-points): 6 s on 16 vCPUs (AMD EPYC).", "Together these used 4.0 vCPU-minutes.", "Of these, the runs added for a study of the band edges with spin–orbit coupling (methods run: r²SCAN+SOC) used 96 vCPU-seconds.", "A calculation may also rest on runs that weren't added for it."]}}